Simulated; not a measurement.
{"what": "The passage of one Mo atom through monolayer 1H-MoS₂ with no defect, at 6% biaxial tension.", "series": ["Metals through monolayer 1H-MoS₂ with no defect, at 6% biaxial tension (the metal changes)", "Mo through monolayer 1H-MoS₂ with no defect, under biaxial tension (the strain changes)"], "method": "Plane-wave PAW DFT in our DFT code, with a smooth cutoff about 450 eV, Gaussian smearing of 0.01 eV, a dipole correction and a search for lower electronic states at each minimum and top. Structures, and every value that names no other method, are from r²SCAN+rVV10 on Γ alone, at its own lattice constant. The values of HSE06+rVV10, rev-vdW-DF2, RPBE are single points at those structures, and not their own minima or saddles. HSE06's rVV10 has our DFT code's own fitted damping. RPBE has no dispersion. Each value under energies includes the change that r²SCAN+rVV10 gave on a Γ-centred 3×3 k-mesh. The periodic cell is neutral, with one guest, and the sheet free-standing, with no substrate, metal film or field. Energies are static, with no zero-point or thermal terms, and with collinear spin and no spin–orbit coupling.", "search": "The learned potential PET-MAD-S 1.6 proposed the structures: it dropped the atom on up to ten spots of each face (or of one, where they're alike) and put it at 16 random places in the sheet, all within 2.5 Å of the cell's middle, and relaxed 11 ways through, of which 1 had its minima relaxed in DFT. The minima and tops given here were then relaxed in r²SCAN+rVV10, with every atom free and the cell fixed, the tops by a climbing elastic band. The atom was also dropped on any of the usual sites that those lacked in r²SCAN+rVV10 itself. The path is the lowest over all those hops, which may be joined through copies by symmetry. Hops that looked far lower than the highest weren't climbed. No path was tried on which the atom stays behind in place of one of the sheet's, so a lower route may exist.", "lab_check": "The barriers are unchecked, as we found no measured one for a metal's passage through a known opening. Against related measurements, mostly on supported sheets or bulk crystals, r²SCAN+rVV10 missed two of our marks. Taking a top under the free atom's energy plus 0.3 eV as passable, it gave 4 of 5 reported outcomes (3 of them inferred with DFT's help), but not the only one that was blocked, Au at bilayer silica. For K on graphene it gave a binding 46% (0.46 eV) stronger, and a height just over 7% lower, than those on graphite, against marks of 25% and 7%. It met our marks on 6 bond lengths in graphene's holes (1.2% off on average; 4 are EXAFS fits of N-doped carbon powders) and on adatoms' sites and magnetism (5 of 6 right, but not Co's site).", "known_errors": "The search can miss a lower path or minimum. A second one, with other random starts and twice the effort, moved 5 of 58 random cases' barriers by over 0.1 eV: one down by 0.4 eV (53%), and four up by 8 to 14%. Another learned potential led DFT to a barrier over 0.1 eV lower in 2 of 27 (by 4 to 5%), and to such a deeper minimum in 1 of 28 (by 7% of its binding). Cells about twice as large moved 10 barriers by 0.05 eV on average (1.5% of their mean, but 45% of the smallest), and their binding energies by up to 7%, though the cases that depend most on the k-mesh weren't among them. In 4 cases VASP, on the same structures, differed by up to 0.02 eV in the barrier (at most 8%) and up to 0.13 eV in the binding energy (29% of that one).", "definitions": "A minimum counts if the guest has pulled none of the sheet's atoms from its place, or else only where no other was found. A landing is the lowest such one that an atom dropped from that side relaxed into, which can lie within the sheet, or at which the proposed paths stopped at over 2.1 Å from the middle on that side, if the way from there has the same top. A barrier is the path's top over that landing, so it leaves out the energy to get away again afterwards. The binding energy is the free atom's and the empty sheet's, less that of the deepest minimum that counts, which needn't lie on the path. A height is over the sheet's middle plane, as that lies about the atom. The solid metal is bcc Mo.", "doubts": ["Some of these results are doubtful; see the notes after them."], "empty_sheet": {"cell": "Mo27S54", "unstrained_lattice_constant_A": 3.172, "faces_are_alike": true, "widest_straight_channel_radius_to_the_nuclei_A": 1.94, "cell_moment_muB": {"r²SCAN+rVV10": 0.0, "HSE06+rVV10": 0.0, "rev-vdW-DF2": 0.0, "RPBE": 0.0}, "highest_filled_and_lowest_empty_level_from_the_upper_vacuum_eV": {"r²SCAN+rVV10": [-5.82, -5.29], "HSE06+rVV10": [-6.12, -5.25]}}, "free_atom_moment_muB": {"r²SCAN+rVV10": 6.0, "HSE06+rVV10": 6.0, "rev-vdW-DF2": 6.0, "RPBE": 6.0}, "outcome": "A trap lies on the path, out of which the atom has to climb about 2.1 eV in r²SCAN+rVV10, more than the barrier from above. A negative barrier means that those single points put the top's structure under the landing's, so that they show no barrier at that structure. In r²SCAN+rVV10 the cell's moment is 6 μB at the upper landing and 2 at the top, so the barrier assumes that the spin changes freely on the way.", "energies": {"barrier_from_above_eV": {"r²SCAN+rVV10": 0.13, "HSE06+rVV10": 0.22, "rev-vdW-DF2": -0.26, "RPBE": 0.0}, "binding_energy_eV": {"r²SCAN+rVV10": 3.99, "HSE06+rVV10": 4.18, "rev-vdW-DF2": 4.61, "RPBE": 3.39}, "top_over_the_free_atom_eV": {"r²SCAN+rVV10": -1.93, "HSE06+rVV10": -2.16, "rev-vdW-DF2": -2.5, "RPBE": -1.37}, "top_over_the_deepest_minimum_eV": {"r²SCAN+rVV10": 2.06, "HSE06+rVV10": 2.02, "rev-vdW-DF2": 2.11, "RPBE": 2.02}, "deepest_minimum_over_the_solid_metal_eV": {"r²SCAN+rVV10": 2.0}, "top_over_the_solid_metal_eV": {"r²SCAN+rVV10": 4.07}}, "landing_from_above": {"nearest_neighbours_A": {"S": [2.42, 2.43, 2.43], "Mo": [2.81]}, "guest_hirshfeld_moment_muB": 3.51, "guest_bader_charge_e": 0.95, "largest_move_of_a_sheet_atom_A": 0.1, "cell_moment_muB": {"r²SCAN+rVV10": 6.0, "HSE06+rVV10": 6.0, "rev-vdW-DF2": 4.0, "RPBE": 4.0}, "about_the_moments": "On the finer k-mesh r²SCAN+rVV10 gives the cell 4.22 μB, so these moments, and the splitting of any levels, come partly from the coarser one.", "highest_filled_and_lowest_empty_level_from_the_upper_vacuum_eV": {"r²SCAN+rVV10": [-5.03, -4.85], "HSE06+rVV10": [-5.31, -4.81]}}, "top_of_the_path": {"nearest_neighbours_A": {"S": [2.29, 2.38, 2.41], "Mo": [2.32]}, "guest_hirshfeld_moment_muB": 1.63, "guest_bader_charge_e": 0.96, "sheet_bonds_opened": ["Mo–S from 2.45 to 3.70 Å", "Mo–S from 2.45 to 2.96 Å"], "largest_move_of_a_sheet_atom_A": 0.78, "cell_moment_muB": {"r²SCAN+rVV10": 2.0, "HSE06+rVV10": 2.0, "rev-vdW-DF2": 0.0, "RPBE": 2.0}, "highest_filled_and_lowest_empty_level_from_the_upper_vacuum_eV": {"r²SCAN+rVV10": [-5.52, -5.2], "HSE06+rVV10": [-5.87, -5.06]}, "energy_of_bending_the_sheet_alone_eV": 3.07}, "structures": {"about": "Cartesian positions in Å, from r²SCAN+rVV10, of the guest and of 24 of the sheet's atoms about its way.", "cell": [[15.132, 8.737, 0.0], [-15.132, 8.737, 0.0], [0.0, 0.0, 17.0]], "empty": ["S -3.36 3.88 1.50", "Mo 0.00 1.94 0.00", "S 1.68 0.97 1.50", "S 1.68 0.97 -1.50", "S 0.00 3.88 1.50", "S 0.00 3.88 -1.50", "Mo -3.36 -3.88 0.00", "S -1.68 -4.85 1.50", "S -1.68 -4.85 -1.50", "Mo 0.00 -3.88 0.00", "Mo -1.68 -0.97 0.00", "S 0.00 -1.94 1.50", "S 0.00 -1.94 -1.50", "Mo 1.68 -0.97 0.00", "S 3.36 -1.94 1.50", "S 3.36 -1.94 -1.50", "Mo -5.04 -0.97 0.00", "S -3.36 -1.94 1.50", "S -3.36 -1.94 -1.50", "S -5.04 0.97 1.50", "S -5.04 0.97 -1.50", "Mo -3.36 1.94 0.00", "S -1.68 0.97 1.50", "S -1.68 0.97 -1.50"], "landing_from_above": ["Mo -1.68 -0.97 2.87", "S -3.38 3.92 1.49", "Mo 0.04 1.98 0.01", "S 1.71 0.99 1.50", "S 1.70 0.98 -1.49", "S 0.01 3.92 1.49", "S 0.01 3.90 -1.50", "Mo -3.38 -3.93 0.01", "S -1.68 -4.89 1.50", "S -1.68 -4.87 -1.49", "Mo 0.01 -3.93 0.01", "Mo -1.68 -0.97 0.06", "S 0.08 -1.99 1.54", "S 0.00 -1.94 -1.44", "Mo 1.73 -0.96 0.01", "S 3.40 -1.95 1.49", "S 3.38 -1.94 -1.50", "Mo -5.09 -0.96 0.01", "S -3.44 -1.99 1.54", "S -3.37 -1.94 -1.44", "S -5.07 0.99 1.50", "S -5.06 0.98 -1.49", "Mo -3.40 1.98 0.01", "S -1.68 1.06 1.54", "S -1.68 0.97 -1.44"], "top_of_the_path": ["Mo -2.02 -1.02 1.90", "S -3.39 4.01 1.53", "Mo 0.03 2.06 -0.02", "S 1.70 0.96 1.42", "S 1.69 1.00 -1.55", "S 0.04 3.98 1.48", "S 0.00 3.97 -1.53", "Mo -3.43 -3.96 0.11", "S -1.67 -4.90 1.55", "S -1.72 -4.86 -1.44", "Mo 0.05 -3.97 0.01", "Mo -1.34 -0.86 -0.32", "S 0.14 -1.99 1.46", "S 0.21 -2.12 -1.61", "Mo 1.80 -1.00 -0.10", "S 3.43 -1.95 1.44", "S 3.46 -1.99 -1.57", "Mo -5.14 -1.00 0.14", "S -3.92 -2.29 1.91", "S -3.36 -1.95 -1.29", "S -5.09 0.99 1.59", "S -5.04 0.94 -1.39", "Mo -3.41 2.05 0.09", "S -1.65 1.32 1.66", "S -1.71 1.17 -1.48"]}, "notes_on_the_results": {"doubts": ["The finer k-mesh moved r²SCAN+rVV10's barrier from 0.20 to 0.13 eV, so it probably depends on the cell's size too. On that mesh the guest leaves a band partly filled, which at this coverage costs an energy that a lone atom wouldn't pay."]}, "run_times": ["relaxation with r²SCAN+rVV10 in our DFT code (3 atoms): 6 s on 8 vCPUs (AMD EPYC).", "starting structures, relaxed by the learned potential PET-MAD-S 1.6 (81 atoms): 42 s on 4 vCPUs (AMD EPYC).", "r²SCAN+rVV10 relaxations in our DFT code, with searches for lower electronic states, 11 runs (81 to 82 atoms): 99 to 1,332 s each on 16 vCPUs (AMD EPYC, Intel Xeon).", "a search for resting places and paths, by the learned potential PET-MAD-S 1.6 (82 atoms): 1,319 s on 8 vCPUs (AMD EPYC).", "r²SCAN+rVV10 climbing elastic band in our DFT code, with a search for lower electronic states at its top, 5 runs (82 atoms): 832 to 2,350 s each on 16 vCPUs (AMD EPYC).", "single points in our DFT code, with searches for lower electronic states, by r²SCAN+rVV10, rev-vdW-DF2, RPBE, 5 runs (1 to 82 atoms): 29 to 1,527 s each on 16 vCPUs (AMD EPYC, Intel Xeon).", "HSE06+rVV10 single point in our DFT code, started from r²SCAN+rVV10's, with searches for lower electronic states, 5 runs (1 to 82 atoms): 16 to 81 s each on one H200.", "single points in our DFT code, with searches for lower electronic states, by r²SCAN+rVV10 (81 atoms): 187 s on 16 vCPUs (AMD EPYC).", "r²SCAN+rVV10 relaxation of the solid metal in our DFT code (1 atoms): 9 s on 8 vCPUs (AMD EPYC)."]}